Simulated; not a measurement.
{"formula": "Cs3RuOF5", "space_group": "I4mm", "property": "orbital make-up of the electronic states", "method": {"name": "r²SCAN, with Löwdin's projections of the states", "program": "our DFT code", "known_error": "In our tests on 61 crystals, our DFT code and VASP agreed within 0.05 eV on a centre and 1 point on a share nine times in ten, but another choice of orbitals often changes a share by 10 to 60% of itself, and typically moves a centre by 0.1 eV, or by 0.3 for an early metal's d and 0.7 for a metal's p."}, "notes": ["Our DFT code projects the states on free atoms' orbitals, made orthogonal by Löwdin's method, and our own script averages over energy, so counts and shares are approximate.", "A shell's centre is the mean energy of the middle 80% of its filled states, over all its element's atoms, and its marks are the means around their 10% and 90% points. Its count includes its share of the bonds, so a formally empty shell has one too.", "What a shell has below the lowest energy that is counted, as in the 2s bands of N, O and F, is left out, so its count can be short.", "Energies are from the valence-band top, and states are counted down to −12 eV, or −17 for Cs 5p. A shell may have gaps between its marks, so its centre is a mean and needn't be a level. Weight in a distant band can pull a mark far out, and the centre too.", "The shares of the highest filled and the lowest empty state are means over any states that are degenerate with them. Those within 0.3 eV can differ, since a flatter band nearby can outweigh that state.", "The rest of the states lies in shells that aren't named, such as most elements' outer s, or in no orbital, as between the atoms. Most metals' empty p shells aren't projected on, so their neighbours' counts and shares take in part of that weight.", "The empty d shell of Cs isn't projected on, so the other atoms' shares take in part of that weight.", "These states are calculated without spin–orbit coupling, which would split Cs 5p.", "The remaining notes are on the crystal's structure and ground state.", "r²SCAN can choose the wrong magnetic order, or give one to a crystal that really has none."], "caution": "The crystal's structure or ground state is in some doubt; see the notes after the results.", "structure": {"cell": {"a": 6.755, "c": 9.461}, "sites": [["Cs", "2a", 0, 0, 0], ["Cs", "4b", 0, 0.5, 0.2482], ["Ru", "2a", 0, 0, 0.4879], ["O", "2a", 0, 0, 0.3006], ["F", "2a", 0, 0, 0.7042], ["F", "8c", 0.2089, 0.2089, 0.4999]], "relaxed_in": "r²SCAN", "starting_structure": "a calculated one from the Open Quantum Materials Database"}, "values": {"filled_shells": {"Cs 5p": {"electrons_per_atom": 5.9, "centre_eV": -8.4, "lower_mark_eV": -8.8, "upper_mark_eV": -7.0}, "Ru 4d": {"electrons_per_atom": 5.8, "centre_eV": -3.18, "lower_mark_eV": -6.3, "upper_mark_eV": -0.1}, "O 2p": {"electrons_per_atom": 4.8, "centre_eV": -3.27, "lower_mark_eV": -5.9, "upper_mark_eV": -0.9}, "F 2p": {"electrons_per_atom": 5.7, "centre_eV": -4.74, "lower_mark_eV": -6.4, "upper_mark_eV": -3.6}}, "shares_within_0.3_eV_of_the_valence_band_top_percent": {"Ru 4d": 78, "F 2p": 20, "the rest": 2}, "shares_within_0.3_eV_of_the_conduction_band_bottom_percent": {"Ru 4d": 62, "O 2p": 26, "F 2p": 6, "the rest": 6}, "shares_of_the_highest_filled_state_percent": {"Ru 4d": 78, "F 2p": 21, "the rest": 2}, "shares_of_the_lowest_empty_state_percent": {"Ru 4d": 61, "O 2p": 26, "F 2p": 5, "the rest": 8}}, "ground_state": {"method": "r²SCAN", "program": "our DFT code", "energy_above_hull_meV_per_atom": 22, "magnetic_order": "antiferromagnetic"}, "notes_on_the_results": {"notes": ["The highest energy at which Cs 5p holds most of the states is −7.80 eV, and the next band begins 1.10 eV above that.", "The remaining notes are on the crystal's structure and ground state.", "Without a U, the gap in r²SCAN of a compound with moments on an open d shell can be several times too narrow.", "The ground state leaves out spin–orbit coupling, which is strong on Ru, and can change or remove the moments, and with them the order and any gap."]}, "run_times": {"this_property": ["Our DFT code, r²SCAN single point with density of states (20 atoms, 48 k-points, 486-point k-mesh for the density of states, spin-polarised): 4.0 min on 16 vCPUs (Intel Xeon)."]}}